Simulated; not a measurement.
{"formula": "ZnPt3O6", "space_group": "Cmmm", "property": "point defect", "of": {"defect": "Cl on O's site", "site": ["O", "4j", 0, 0.1493, 0.5]}, "method": {"name": "HSE06 supercell at one k-point, with the atoms held where r²SCAN left them after a search in PBEsol, and corrected for its size", "program": "VASP 6.6.1, with our DFT code for the band gap and the permittivities, our DFT code for the step to the valence-band top, and pydefect 0.10.1 for the correction", "known_error": "Twenty donors' levels were 0.13 eV from measured ones on average, but the eight deeper than 0.1 eV were 0.3 off and the worst 1.2. Any check of this hybrid's levels against measurement, here or in the notes, used r²SCAN's step from the supercell's highest filled level to the valence-band top. None was repeated with the hybrid's own step, which is used here. That step is calculated in our DFT code, and is taken to be the same in VASP."}, "notes": ["Charges from +1 to −1 were calculated, in a supercell of 80 atoms whose images lie 9.5 Å apart. There, at one mean-value k-point, away from Γ, VASP relaxed twelve defect structures with PBEsol, and then, with r²SCAN, the best at each charge that the defect held. A relaxation stops, often at its first step in the second functional, once it is predicted to gain under 4 meV more in the first or 8 meV in the second, and that gain is counted. One that runs out of steps may have up to 50 meV left. The size correction (after Kumagai and Oba) uses a static permittivity of 13.4 to 19.5 by axis. Of two sites it is on the one that is lowest at a charge of +1, by 0.71 eV in PBEsol. Its other charges were started only there, and on another site its levels may differ.", "Each charge's spin was chosen at a k-point that splits degenerate levels, and in PBEsol unless another came close there, so a higher one may be the true one. Only the nearest neighbours are listed, so longer bonds may be left out.", "The remaining notes are on the crystal's structure and ground state.", "The gap of an oxide of Zn, Cd, In or tetravalent Sn in r²SCAN is often half the real one."], "caution": "Some of these results are doubtful; see the notes after them.", "values": {"host_band_gap_eV": 1.23, "stable_charges": [1, -1], "further_charges_may_be_stable": true, "transition_levels": [{"charges": "+1/-1", "above_valence_band_eV": 1.01, "below_conduction_band_eV": 0.21}]}, "structure": {"cell": {"a": 7.112, "b": 9.937, "c": 3.173}, "sites": [["Zn", "2a", 0, 0, 0], ["Pt", "2b", 0.5, 0, 0], ["Pt", "4f", 0.25, 0.25, 0.5], ["O", "4j", 0, 0.1493, 0.5], ["O", "8p", 0.211, 0.3722, 0]], "relaxed_in": "r²SCAN", "starting_structure": "a calculated one from the Materials Project"}, "ground_state": {"method": "r²SCAN", "program": "our DFT code", "energy_above_hull_meV_per_atom": 0, "magnetic_order": "none"}, "notes_on_the_results": {"notes": ["VASP then ran HSE06 on three of the defect's structures and on the perfect cell, with the atoms held. Those are the states that were stable in r²SCAN or might become so, and the hybrid hasn't tested any other charge. The valence-band top is the perfect cell's highest level, moved by HSE06's own step from its k-point to the true top, and the gap of 1.2 eV is HSE06's by our DFT code. These values leave out spin–orbit coupling, which narrows the ground state's gap by 0.07 eV. The step from the perfect cell's highest filled level to the valence-band top is 0.78 eV, by two HSE06 runs in our DFT code on r²SCAN's structures: the perfect supercell at its one k-point, and the crystal's own cell on a k-mesh. Having only one k-point shifts that level, usually downwards through the exact exchange, and counting the step from it cancels that error.", "As the Fermi level rises through the gap, the defect's charge goes from +1 to −1. (+1/−1) lies 1.01 eV above the valence-band top and 0.21 eV below the conduction-band bottom. It takes more than one electron at once, but there the charge 0 lies 0.00 eV higher, so near that a negative U isn't shown.", "Counting from the valence-band top, the study from r²SCAN's energies, in the same gap, has (+1/0) at 1.14 eV.", "At a charge of +1, it has 2 Pt at 2.23 Å, 2 Zn at 2.42 Å and 4 O at 2.68 Å, where O had 2 Pt at 2.04 Å, 2 Zn at 2.17 Å and 4 O at 2.61 Å. At a charge of −1, with two unpaired electrons and 45% of the atoms' spin on two Pt, it has 2 Pt at 2.24 Å, 2 Zn at 2.43 Å and 4 O at 2.70 Å, where O had 2 Pt at 2.04 Å, 2 Zn at 2.17 Å and 4 O at 2.61 Å.", "At a charge of −1, HSE06 leaves a force of 0.9 eV/Å, net of any in the perfect cell, on an atom, so that state might gain up to some tenths of an eV by relaxing.", "This method has missed carriers that trap themselves on low-spin Co in its oxides, so it may miss one on Pt here, and a level near a band edge may in truth be deeper. At a charge of −1 the extra electrons spread widely from each of the search's usual starting structures that settled in PBEsol, whose conduction band lies too low. So four distorted starting structures were relaxed again at a k-point where that band lies 0.11 eV higher. None gave a settled structure with those electrons localised in the gap. A DX centre isn't ruled out."]}, "run_times": {"this_property": ["Our DFT code, r²SCAN single point (10 atoms, 105 k-points): 8 s on 4 vCPUs (AMD EPYC).", "Our DFT code, HSE06 single point with band energies (10 atoms, 150 k-points, bands at 4 k-points): 80 s on 16 vCPUs (AMD EPYC).", "Our DFT code, r²SCAN single point with band energies (10 atoms, 150 k-points, bands at 4 k-points): 10 s on 4 vCPUs (AMD EPYC).", "Our DFT code, r²SCAN DFPT Γ-point phonons, permittivity and Born charges with their ground state (10 atoms, 336 k-points, 1,344-point k-mesh for the density and further k-points of its own for the field's response): 2.2 min on 16 vCPUs (AMD EPYC).", "pydefect, finite-size charge corrections, 14 runs: 2 to 3 s each on 4 vCPUs, summing to 30 s.", "Our DFT code, HSE06 single point of the perfect supercell for the step to the valence-band top (80 atoms, 1 k-point): 17 s on 16 vCPUs (Intel Xeon).", "Our DFT code, HSE06 single point with band edges for the step to the valence-band top (10 atoms, 200 k-points): 11 s on 16 vCPUs (Intel Xeon).", "Its runs, timed or not, include those on the perfect crystal, and the semilocal search for the defect's structures."]}}